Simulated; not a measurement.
{"formula": "CaIn4SnS8", "space_group": "R3m", "property": "phonon spectrum", "method": {"name": "harmonic phonons by finite displacements in r²SCAN+rVV10", "program": "The DFT code for the forces and phonopy 4.13 for the interpolation, with our own scripts for the force constants and sums", "known_error": "In our tests on crystals that r²SCAN makes metals without moments, the entropy at 298 K was typically 2% from the measured one and at worst 13% too low (13 crystals), the highest optical frequency at Γ, without any longitudinal shift, typically 4% and at worst 14% (14), and the zone's boundary wasn't tested."}, "notes": ["The force constants are from frozen waves at 4 distinct wavevectors, on a superlattice that is at least 15 Å across. The softest waves were calculated again with more k-points.", "The electrons are smeared by 0.15 eV, which weakens any anomaly that comes from the Fermi surface.", "The sums over the modes are given whether or not the crystal survives to each temperature, and leave out anharmonicity, thermal expansion and the electrons' part.", "The k-points can move a metal's low modes far: in our tests a denser mesh raised one by half in one metal, and made a large imaginary one real in another.", "An instability that the Fermi surface causes between the calculated wavevectors could be missed, as could a weak one to a uniform strain.", "The Debye temperature is that of a Debye spectrum with the same mean frequency, and can lie far from the usual one, which rests on the sound waves.", "The dispersion's lines are in the reciprocal axes of the conventional cell, and run from Γ up to the wave that doubles the primitive cell. A point with * is interpolated, which is least sure for the lowest branches, and can make a real mode imaginary.", "Wavevectors q are in the reciprocal axes of the conventional cell.", "The values leave out spin–orbit coupling."], "caution": "Some of these results are doubtful; see the notes after them.", "structure": {"cell": {"a": 7.86, "c": 19.383}, "sites": [["Ca", "3a", 0, 0, 0], ["In", "3a", 0, 0, 0.2425], ["In", "9b", 0.1698, 0.8302, 0.4569], ["Sn", "3a", 0, 0, 0.6286], ["S", "3a", 0, 0, 0.3799], ["S", "3a", 0, 0, 0.8626], ["S", "9b", 0.1537, 0.8463, 0.717], ["S", "9b", 0.1734, 0.8266, 0.1984]], "relaxed_in": "r²SCAN+rVV10", "starting_structure": "a calculated one from the Alexandria database"}, "values": {"has_imaginary_modes": null, "highest_frequency_cm-1": 369, "optical_frequencies_at_gamma_cm-1": [45, 45, 48, 63, 72, 72, 75, 75, 106, 112, 112, 144, 158, 158, 158, 164, 164, 168, 186, 187, 187, 193, 193, 198, 198, 198, 222, 234, 242, 242, 250, 250, 282, 282, 303, 324, 335, 335, 352], "frequencies_at_zone_boundary_cm-1": {"q = (0, 1/2, 1)": [11, 37, 48, 54, 58, 68, 71, 81, 85, 88, 93, 97, 113, 116, 119, 127, 140, 150, 166, 166, 172, 179, 182, 189, 194, 198, 208, 210, 211, 220, 238, 243, 247, 255, 255, 277, 277, 299, 316, 332, 333, 368], "q = (1/2, 0, 1/2)": [22, 25, 39, 42, 52, 67, 67, 79, 80, 81, 91, 116, 118, 119, 136, 138, 142, 157, 161, 169, 177, 178, 184, 185, 192, 196, 199, 203, 205, 227, 230, 239, 245, 250, 256, 278, 280, 295, 317, 334, 336, 363], "q = (0, 0, 3/2)": [29, 29, 36, 39, 39, 47, 64, 64, 72, 82, 82, 105, 119, 119, 128, 128, 131, 142, 162, 162, 172, 178, 178, 186, 192, 192, 197, 217, 219, 219, 238, 246, 246, 251, 251, 280, 280, 296, 325, 334, 334, 369]}, "dispersion_cm-1": {"(ζ, 0, 0)": {"ζ = 0": [0, 0, 0, 45, 45, 48, 63, 72, 72, 75, 75, 106, 112, 112, 144, 158, 158, 158, 164, 164, 168, 186, 187, 187, 193, 193, 198, 198, 198, 222, 234, 242, 242, 250, 250, 282, 282, 303, 324, 335, 335, 352], "ζ = 3/4*": [25, 31, 37, 49, 54, 62, 66, 71, 78, 79, 88, 104, 115, 116, 128, 133, 142, 148, 163, 172, 176, 177, 177, 184, 191, 195, 200, 207, 212, 222, 237, 244, 245, 250, 255, 278, 281, 298, 320, 334, 334, 366], "ζ = 3/2": [11, 37, 48, 54, 58, 68, 71, 81, 85, 88, 93, 97, 113, 116, 119, 127, 140, 150, 166, 166, 172, 179, 182, 189, 194, 198, 208, 210, 211, 220, 238, 243, 247, 255, 255, 277, 277, 299, 316, 332, 333, 368]}, "(ζ, ζ, 0)": {"ζ = 0": [0, 0, 0, 45, 45, 48, 63, 72, 72, 75, 75, 106, 112, 112, 144, 158, 158, 158, 164, 164, 168, 186, 187, 187, 193, 193, 198, 198, 198, 222, 234, 242, 242, 250, 250, 282, 282, 303, 324, 335, 335, 352], "ζ = 1/3*": [17, 42, 46, 51, 59, 63, 66, 71, 80, 92, 101, 109, 116, 122, 124, 133, 137, 153, 164, 174, 175, 179, 181, 184, 188, 194, 202, 206, 214, 223, 234, 241, 247, 254, 256, 277, 278, 297, 316, 333, 334, 366], "ζ = 1/2": [11, 37, 48, 54, 58, 68, 71, 81, 85, 88, 93, 97, 113, 116, 119, 127, 140, 150, 166, 166, 172, 179, 182, 189, 194, 198, 208, 210, 211, 220, 238, 243, 247, 255, 255, 277, 277, 299, 316, 332, 333, 368]}, "(0, 0, ζ)": {"ζ = 0": [0, 0, 0, 45, 45, 48, 63, 72, 72, 75, 75, 106, 112, 112, 144, 158, 158, 158, 164, 164, 168, 186, 187, 187, 193, 193, 198, 198, 198, 222, 234, 242, 242, 250, 250, 282, 282, 303, 324, 335, 335, 352], "ζ = 3/4*": [21, 21, 40, 45, 45, 47, 68, 68, 71, 78, 78, 107, 118, 118, 125, 141, 141, 161, 161, 161, 165, 183, 185, 185, 193, 193, 200, 206, 206, 220, 237, 246, 246, 249, 249, 281, 281, 301, 322, 335, 335, 362], "ζ = 3/2": [29, 29, 36, 39, 39, 47, 64, 64, 72, 82, 82, 105, 119, 119, 128, 128, 131, 142, 162, 162, 172, 178, 178, 186, 192, 192, 197, 217, 219, 219, 238, 246, 246, 251, 251, 280, 280, 296, 325, 334, 334, 369]}}, "density_of_states": {"bin_width_cm-1": 20, "percent_of_modes": [1, 4, 7, 9, 5, 6, 6, 4, 9, 11, 7, 5, 9, 3, 4, 2, 5, 0, 2]}, "mean_frequency_cm-1": 173, "mean_frequency_by_element_cm-1": {"Ca": 195, "In": 107, "Sn": 100, "S": 212}, "debye_temperature_of_the_mean_frequency_K": 332, "widest_gap_cm-1": 19, "branch_groups": [{"branches": 35, "range_cm-1": [0, 257], "kinetic_energy_percent": {"S": 52, "In": 33}}, {"branches": 2, "range_cm-1": [276, 282], "kinetic_energy_percent": {"S": 91}}, {"branches": 1, "range_cm-1": [295, 303], "kinetic_energy_percent": {"S": 92}}, {"branches": 1, "range_cm-1": [316, 325], "kinetic_energy_percent": {"S": 79, "Ca": 17}}, {"branches": 2, "range_cm-1": [332, 336], "kinetic_energy_percent": {"S": 78, "Ca": 19}}, {"branches": 1, "range_cm-1": [352, 369], "kinetic_energy_percent": {"S": 84, "Ca": 16}}], "zero_point_energy_meV_per_atom": 32.2, "vibrational_free_energy_meV_per_atom": {"50 K": 31, "100 K": 26, "200 K": 6, "298 K": -26, "600 K": -164, "1000 K": -407}, "vibrational_entropy_J_per_K_mol_atoms": {"50 K": 5.2, "100 K": 13.1, "200 K": 26.1, "298 K": 35.0, "600 K": 51.8, "1000 K": 64.4}, "isochoric_heat_capacity_J_per_K_mol_atoms": {"50 K": 7.7, "100 K": 15.3, "200 K": 21.5, "298 K": 23.2, "600 K": 24.5, "1000 K": 24.8}, "isochoric_specific_heat_at_298_K_J_per_g_K": 0.372, "mean_on_site_force_constant_N_per_m": {"Ca": 109, "In": 106, "Sn": 96, "S": 97}, "rms_displacement_along_one_axis_at_298_K_Å": null, "rms_displacement_along_one_axis_at_0_K_Å": null, "rms_displacement_by_axis_at_298_K_Å": null}, "ground_state": {"method": "r²SCAN+rVV10", "program": "dft", "energy_above_hull_meV_per_atom": 105, "magnetic_order": "none"}, "notes_on_the_results": {"notes": ["The zone's boundary is listed only where a wave doubles the cell. The softest mode there has 38% of its kinetic energy on S, 30% on Sn and 28% on In.", "A mode at Γ or on the zone's boundary is too soft, beside the calculation's noise, to be sure of its frequency or that it's real, so the displacements are unsettled and may be far off, and the sums at 50 to 200 K are less sure than the rest.", "The remaining notes are on the crystal's structure and ground state.", "The ground state's Fermi level lies about 1.6 eV above a gap of about 0.4 eV, with 2 electrons between them for every 14 atoms."]}, "run_times": {"this_property": ["r²SCAN+rVV10 single point (14 atoms, 128 k-points): 32 s on 4 vCPUs (Intel Xeon).", "r²SCAN+rVV10 single point, 145 runs: from 13 s (14 atoms, 128 k-points) to 3.9 min (28 atoms, 200 k-points) on 16 vCPUs, summing to 2.6 h.", "phonopy, phonon spectrum and thermal properties from given force constants (14 atoms): 2 s on 4 vCPUs (AMD EPYC).", "phonopy, phonon density of states from given force constants (14 atoms): 2 s on 4 vCPUs (AMD EPYC).", "phonopy, phonon dispersion from given force constants (14 atoms): 1 s on 4 vCPUs (AMD EPYC).", "Together these used 41 vCPU-hours."]}}